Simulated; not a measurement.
{"formula": "PtSbS", "space_group": "P2_13", "property": "electric field gradients and quadrupole couplings", "method": {"name": "r²SCAN", "program": "dft", "known_error": "In our tests on 74 crystals, 83 quadrupole couplings of various elements lay typically 10% from the measured ones, and within 25% four times in five, though small ones can be far off."}, "notes": ["The gradients are for atoms at rest. Vzz is the tensor's principal value of largest size. A coupling is the size of eQVzz/h, for the isotope's tabulated quadrupole moment Q (Stone, IAEA, INDC(NDS)-0833, 2021).", "Spin–orbit coupling is left out, which can move the gradients at and beside Pt and Sb. In our tests it moved some heavy elements' by next to nothing, and Bi's in Bi₂Se₃ by over half."], "caution": "Some of these results are doubtful; see the notes after them.", "values": {"sites": {"Pt": {"Vzz_1e21_V_per_m2": null}, "Sb": {"Vzz_1e21_V_per_m2": 29.0, "asymmetry": 0.0, "Vzz_axis": "along ⟨111⟩ (towards a neighbouring S)", "isotope": "121Sb", "quadrupole_coupling_size_MHz": 381, "highest_NQR_line_MHz": 114}, "S": {"Vzz_1e21_V_per_m2": 2.13, "asymmetry": 0.0, "isotope": "33S", "quadrupole_coupling_size_MHz": 3.57, "highest_NQR_line_MHz": 1.79}}}, "structure": {"cell": {"a": 6.245}, "sites": [["Pt", "4a", 0.2571, 0.2571, 0.2571], ["Sb", "4a", 0.6286, 0.6286, 0.6286], ["S", "4a", 0.862, 0.862, 0.862]], "relaxed_in": "r²SCAN", "starting_structure": "a calculated one from the Materials Project"}, "ground_state": {"method": "r²SCAN", "program": "dft", "energy_above_hull_meV_per_atom": 29, "magnetic_order": "none"}, "notes_on_the_results": {"notes": ["In 10²¹ V/m², Vzz comes out as −1.22 (asymmetry 0.00) at Pt. That isn't given as a value, since it's what is left of large parts that cancel, on which our codes have disagreed.", "By Löwdin's projections, Sb's p orbital along the axis of Vzz holds 0.77 electrons, and the two across it 1.08 each on average. These counts move charge from anions to cations, so they compare only between sites with like neighbours, and to about 0.03 electron. They can explain a change of tens of percent in a gradient, but no smaller one.", "At S, a coarser mesh of k-points may change the gradient by up to a quarter, or by 0.04 × 10²¹ V/m² where it is small."]}, "run_times": {"this_property": ["r²SCAN single point with electric field gradients (12 atoms, 864 k-points): 7 s on 16 vCPUs (AMD EPYC).", "r²SCAN single point with electric field gradients (12 atoms, 432 k-points): 20 s on 4 vCPUs (Intel Xeon).", "r²SCAN single point (12 atoms, 432 k-points): 30 s on 4 vCPUs (Intel Xeon).", "Together these used 5.2 vCPU-minutes."]}}